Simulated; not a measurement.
{"property": "core-level binding energies and their shifts (XPS)", "surface": "bare NiAl(110)", "species": "O3 (ozone), after a reaction on the surface. It is split into 3 × O (bonded to the surface's Al and Ni). Within the adsorbate 2 O–O bonds opened.", "structure_from": "r²SCAN+rVV10 in our DFT code relaxed it, after a search with a learned potential. That search was for the whole adsorbate and met this product on the way, so other products may lie lower, and the barrier to it wasn't calculated. In that functional it lies at -12.00 eV from the clean slab and the free adsorbate.", "series": ["Core levels of the products of the adsorption of oxidants on bare NiAl(110), changing the oxidant", "Core levels of the products of the adsorption of O3 on bare silicides and aluminides, changing the compound"], "slab": "The slab was cut from the bulk crystal, with 4 atomic layers. The lowest 2 are held at the bulk's places. Here its cell has 32 Ni, 32 Al and 3 O in all, on 0.92 nm², which makes 1.08 of the added species per nm².", "definition": "A binding energy is the energy that takes one electron out of that atom's core shell, with the other electrons relaxed and the nuclei held, as in the main line of an X-ray photoelectron spectrum (XPS). It counts from the Fermi level. For a shift from a gas, the clean face's work function is added. A shift is this line less the other, so that a positive one is a higher binding energy. Its initial-state part is the change in the depth of the shell's Kohn–Sham level without a hole, and its final-state part is the rest, which is negative where the hole is better screened. Satellites, multiplets and vibrations are left out.", "method": "Plane-wave PAW DFT in VASP 6.6.1, in r²SCAN, RPBE and PBEsol, all on that one structure, with a cutoff of 450 eV, real-space projectors, Gaussian smearing of 0.15 eV, a Γ-centred 3×3 mesh, and the Coulomb kernel cut off across the vacuum. The PAW files are Ni, Al_GW and O. Each energy is the difference of two self-consistent total energies, with and without the hole (ΔSCF). The hole is spherical and has no spin, and the rest of the core is frozen. The runs have no spin. The electron goes to the Fermi level. Our own classical correction, for a charge and its mirror image with the calculated dipole, takes out the repulsion of the hole's periodic images. Charges are Bader's, from critic2, and count the hole's own. They're only a rough guide to a shift, since a hole makes its atom's basin swell, and the border between two atoms of one element moves easily. So a species' gain of Bader electrons overstates what the hole draws from the slab, most of all where its atom is bonded to the surface. A bond here is a distance within about 0.4 Å of the sum of two covalent radii.", "scale": "The calculation gives only differences, so each functional is made to match one measured line of each element, which no shift depends on: O 1s at 539.9 eV in H2O gas (as given by Ozaki et al., 2016); Ni 2p3/2 at 852.8 eV from the Fermi level in NiAl (as given by Hsu et al., 1988); Al 2p3/2 at 72.7 eV from the Fermi level in aluminium (as given by Preobrajenski et al., 2021).", "known_errors": "Our lab check was on faces of metals, clean and with atoms or small molecules. r²SCAN missed 19 measured shifts of the substrate's own top atoms by 0.07 eV on average, or 20% of their mean size (RPBE by 0.06 eV and PBEsol by 0.06 eV), and by 0.1 at most, and had the right sign in 15 of the 15 of 0.2 eV or more. It missed 34 binding energies by 0.20 eV on average, or 0.05% (RPBE by 0.26 eV and PBEsol by 0.27 eV), and by 0.7 at most. In a change of those from one species or surface to another it missed by 0.29 eV, or 23% of the changes' mean size. That met our own marks. It had no case like this one, with such a species on this sort of substrate, so these values' errors may be larger. The scale of Al is set in a metallic crystal, and carries over to other materials less well. On such scales r²SCAN's binding energies of gases were off from measurements by -0.1 to +0.1 eV for Sn, -1.2 to -0.3 eV for Ti, -1.1 to -0.3 eV for Cr, +0.3 to +0.4 eV for Fe and +0.2 to +0.9 eV for Co (at most 0.3%), and no other element was tested. A distance between such a line and another element's has that error too, and shifts between like compounds should be surer. On the molecules by which we chose the PAW files, r²SCAN's shifts differed on average from those of all-electron PySCF, whose whole core relaxes, by 0.03 eV for O (2%; 8 molecules; 0.05 eV in the final-state part alone), 0.08 eV for Ni (8%; 3 molecules; 0.23 eV in the final-state part alone) and 0.15 eV for Al (6%; 6 molecules; 0.09 eV in the final-state part alone). In tests on Al, Cu or Ru, a line moved by 0.02 eV on average and 0.07 at most with the holes twice as far apart, at the same coverage (6 holes, in PBEsol); by 0.01 eV on average and 0.02 at most with a finer k-mesh (6 holes, in PBEsol); by 0.04 eV on average and 0.14 at most with a cutoff of 600 eV and exact projectors (6 holes, in r²SCAN). At the top of a tall species the holes' distance moved one by 0.11 eV. No thicker slab of a metal was tested. No shift of a surface species from a free molecule was checked against measurements, and such a one also has the error of the face's vacuum level. The lines are for this coverage, and include the field of the species in the other cells. In three PBEsol tests outside metals, a quarter of the coverage moved a line by 0.14 to 0.37 eV, or 14 to 27% of the species' change to the vacuum level. A line also depends on its structure: bonds 0.02 Å shorter moved one molecule's Hf 4f by 0.22 eV.", "not_calculated": "The lines of 1 further sort of atom in or beside the species.", "substrate": {"about": "Its own lines are of a hole in a supercell of 128 atoms of the bulk crystal, at the slab's calculated lattice. The scales' crystals have lattices of their own, so even a pure metal's line can differ a little from the one that sets its scale.", "binding_energy_eV": {"Ni 2p3/2": {"r²SCAN": 852.87, "RPBE": 852.87, "PBEsol": 852.87}, "Al 2p3/2": {"r²SCAN": 72.42, "RPBE": 72.48, "PBEsol": 72.46}}, "clean_face's_work_function_eV": {"r²SCAN": 4.83, "RPBE": 4.62, "PBEsol": 4.81}, "work_function_with_the_species_in_r²SCAN_eV": 5.08}, "lines": [{"line": "O 1s", "atom": "O1", "which_is": "O, bonded to 2 Al and Ni of the surface", "atoms_like_it_with_itself": 3, "bond_lengths_ang": {"surface Al": [1.79, 1.79], "surface Ni": [2.02]}, "height_over_the_clean_face's_outermost_heavy_atom_ang": 1.0, "binding_energy_eV": {"r²SCAN": 529.57, "RPBE": 529.61, "PBEsol": 529.79}, "shifts": [{"from": "free O3's O bonded to O", "eV": {"r²SCAN": -7.35, "RPBE": -7.35, "PBEsol": -7.18}, "initial-state_part_in_r²SCAN_eV": -3.03, "final-state_part_in_r²SCAN_eV": -4.32}], "in_r²SCAN": {"bader_charge_without_and_with_the_hole_e": [-1.5, -0.95], "species'_gain_of_bader_electrons_with_the_hole": 0.46, "range_of_the_like_atoms'_initial-state_shifts_from_this_one_eV": [-0.07, 0.07], "correction_for_the_hole's_images_already_included_eV": 0.0}}, {"line": "Ni 2p3/2", "atom": "Ni2", "which_is": "surface Ni bonded to 6 Al and 4 Ni, and to 2 O of the species", "atoms_like_it_with_itself": 1, "bond_lengths_ang": {"Al": [2.35, 2.38, 2.5, 2.55, 2.57, 2.66], "Ni": [2.71, 2.73, 2.88, 2.97], "species O": [1.99, 2.02]}, "height_over_the_clean_face's_outermost_heavy_atom_ang": -0.2, "binding_energy_eV": {"r²SCAN": 852.31, "RPBE": 852.31, "PBEsol": 852.32}, "shifts": [{"from": "the substrate's own line", "eV": {"r²SCAN": -0.56, "RPBE": -0.57, "PBEsol": -0.56}, "initial-state_part_in_r²SCAN_eV": -0.13, "final-state_part_in_r²SCAN_eV": -0.43}], "in_r²SCAN": {"bader_charge_without_and_with_the_hole_e": [-0.64, -0.14], "correction_for_the_hole's_images_already_included_eV": 0.0}}, {"line": "Al 2p3/2", "atom": "Al3", "which_is": "surface Al bonded to 6 Ni and 2 Al, and to 2 O of the species", "atoms_like_it_with_itself": 1, "bond_lengths_ang": {"Ni": [2.5, 2.51, 2.66, 2.76, 2.76, 2.83], "Al": [2.86, 2.9], "species O": [1.77, 1.78]}, "height_over_the_clean_face's_outermost_heavy_atom_ang": 0.3, "binding_energy_eV": {"r²SCAN": 73.06, "RPBE": 73.08, "PBEsol": 73.03}, "shifts": [{"from": "the substrate's own line", "eV": {"r²SCAN": 0.64, "RPBE": 0.61, "PBEsol": 0.58}, "initial-state_part_in_r²SCAN_eV": 0.25, "final-state_part_in_r²SCAN_eV": 0.39}], "in_r²SCAN": {"bader_charge_without_and_with_the_hole_e": [2.08, 1.52], "correction_for_the_hole's_images_already_included_eV": 0.0}}, {"line": "Ni 2p3/2", "atom": "Ni4", "which_is": "surface Ni bonded to 6 Al and 4 Ni, and to O of the species", "atoms_like_it_with_itself": 1, "bond_lengths_ang": {"Al": [2.36, 2.39, 2.41, 2.48, 2.58, 2.76], "Ni": [2.62, 2.84, 2.91, 2.97], "species O": [1.94]}, "height_over_the_clean_face's_outermost_heavy_atom_ang": -0.2, "binding_energy_eV": {"r²SCAN": 852.54, "RPBE": 852.53, "PBEsol": 852.52}, "shifts": [{"from": "the substrate's own line", "eV": {"r²SCAN": -0.33, "RPBE": -0.35, "PBEsol": -0.35}, "initial-state_part_in_r²SCAN_eV": -0.15, "final-state_part_in_r²SCAN_eV": -0.18}], "in_r²SCAN": {"bader_charge_without_and_with_the_hole_e": [-1.18, -0.58], "correction_for_the_hole's_images_already_included_eV": 0.0}}, {"line": "Al 2p3/2", "atom": "Al5", "which_is": "surface Al bonded to 6 Ni and 3 Al, and to O of the species", "atoms_like_it_with_itself": 3, "bond_lengths_ang": {"Ni": [2.43, 2.48, 2.53, 2.57, 2.59, 2.63], "Al": [2.89, 2.89, 2.94], "species O": [1.79]}, "height_over_the_clean_face's_outermost_heavy_atom_ang": 0.1, "binding_energy_eV": {"r²SCAN": 72.72, "RPBE": 72.75, "PBEsol": 72.73}, "shifts": [{"from": "the substrate's own line", "eV": {"r²SCAN": 0.29, "RPBE": 0.27, "PBEsol": 0.27}, "initial-state_part_in_r²SCAN_eV": 0.29, "final-state_part_in_r²SCAN_eV": 0.0}], "in_r²SCAN": {"bader_charge_without_and_with_the_hole_e": [1.89, 0.76], "correction_for_the_hole's_images_already_included_eV": 0.0}}], "agreement_of_the_functionals": {"shifts_whose_sign_they_agree_on": 5, "shifts_whose_sign_they_disagree_on": 0, "their_mean_span": "0.06 eV, or 3% of the shifts' mean size"}, "clean_face's_top_atoms'_binding_energies_in_r²SCAN_eV": ["Al bonded to 6 Ni and 4 Al, 0.0 Å deep: 72.25", "Ni bonded to 6 Al and 4 Ni, 0.2 Å deep: 852.50", "Al bonded to 8 Ni and 6 Al, 2.1 Å deep: 72.27", "Ni bonded to 8 Al and 6 Ni, 2.1 Å deep: 852.83"], "structure": {"about": "In Å, with z along the outward normal. The atoms with lines are numbered, and the rest of the species and the slab's nearest atoms follow.", "cell_ang": [[11.43, 0.0, 0.0], [-5.715, 8.082, 0.0], [0.0, 0.0, 18.0]], "atoms": ["O1 0.00 0.00 0.00", "Ni2 -0.03 1.58 -1.26", "Al3 1.44 3.72 -0.71", "Ni4 2.93 1.45 -1.23", "Al5 1.44 -0.51 -0.93", "O 2.90 2.97 -0.02", "O -0.06 3.09 0.02", "Al -1.45 3.68 -0.93", "Al -1.45 -0.46 -0.94", "Al 4.29 3.62 -0.95", "Al -1.43 1.62 -3.15", "Al 4.30 1.60 -3.16", "Al 1.45 1.61 -3.12", "Al 4.33 -0.47 -1.02", "Ni 2.85 -2.46 -1.23", "Ni 0.07 5.73 -1.28", "Ni 2.84 5.72 -1.28", "Ni -0.01 -2.55 -1.26", "Ni 2.85 -0.40 -3.09", "Ni 0.00 -0.39 -3.13", "Ni 0.04 3.61 -3.09", "Ni 2.86 3.64 -3.15", "Ni 5.77 1.60 -1.28", "Ni -2.92 1.60 -1.29", "Al 1.43 -2.43 -3.14", "Al 1.44 5.64 -3.17"]}, "run_times": ["the ground state of a slab in VASP, in PBEsol and then RPBE and then r²SCAN (67 atoms): 861 s on 16 vCPUs (AMD EPYC).", "a core hole of a slab in VASP, in PBEsol and then RPBE and then r²SCAN, 5 runs (67 atoms): 599 to 1,021 s each on 16 vCPUs (AMD EPYC, Intel Xeon)."]}